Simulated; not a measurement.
{"film": "amorphous In–Ga–Zn oxide (In:Ga:Zn = 1:4:1)", "defect": "one H in an oxygen vacancy", "method": "Plane-wave PAW DFT in VASP 6.6.1, with the potentials In_d, Ga_d_GW, Zn, O and H, at 450 eV, in a periodic amorphous cell of about 72 metal atoms, made self-consistent at the one k-point (¼, ¼, ¼). Each run begins with a rough one in PBEsol, which in a charged cell gives a BRMIX warning, as it starts from neutral atoms. Every run is a single point at a structure that r²SCAN relaxed in our DFT code, in a cell that a learned potential had quenched. A defect's structure is a minimum from a search about one site. It needn't be the lowest there, nor its charge the stable one. The cell has one defect for about 100 O, and a uniform background cancels any charge. Its O are matched to the perfect film's by the least movement, which also names any vacant site, and a distance from the defect is from the nearest of that site and its H. r²SCAN and LAK are meta-GGAs, and HSE06 is a screened hybrid. A quadrupole coupling, as NMR sees it, is C_Q = eQV_zz/h, where V_zz is the largest principal value in size of the electric field gradient at the nucleus, with the atoms at rest and no spin. η is that tensor's asymmetry, from 0 to 1, and near 1 the sign of C_Q means little. Q is 2.85783 for ²H, −25.58 for ¹⁷O, 772 for ¹¹⁵In, 107 for ⁷¹Ga and 122 for ⁶⁷Zn, in mb (Pyykkö, Mol. Phys. 116, 1328, 2018), the last good to 8%. The cores are frozen, so their polarisation is left out. The atoms described are any H, any hydroxyl's O, the nearest metal to any H on metal and, where electrons are trapped, the nearby metal or pair of metals whose spheres gain most s electrons in r²SCAN. Beside an H, those must also match the metals that hold the electrons in our DFT code. If that leaves no O or no metal, the most changed one is added, which is that within 4 Å whose 1s level the defect moves most, up or down. In, Ga and Zn count as bonded to O within 2.65, 2.35 and 2.5 Å, and to H within 2.45, 2.2 and 2.25, and H to O within 1.3.", "film's_making": "The film is modelled by 8 cubic, periodic and stoichiometric cells of 174 atoms, with no surface and no hydrogen of their own. A learned potential cooled each from a melt, at 10 K/ps from 1,900 to 700 K, at no pressure. r²SCAN relaxed the cells to zero pressure, though a cube keeps a shear stress of about 1 GPa, and aged them: it put a vacancy (neutral, and +2) or a proton at each O, or a hydride beside each metal atom, relaxed, undid that and relaxed again, and kept any form that was over 0.04 eV lower with no O–O or metal–metal bond. A wider search can still find lower ones. A sputtered or ALD film isn't made so, and its structure may differ.", "known_errors": "Against PySCF's r²SCAN with all electrons in 11 small molecules, the gradients at In, Ga and Zn were on average 10 to 12% too small with the usual potentials, and 2 to 4% with semicore ones, which free the next s and p shells. With either they were about 4% too small at O, and 3% too large at H. In four cells of amorphous InGaZnO₄, semicore potentials raised In's by 10%, Ga's by 9% and Zn's by 4%. No value here is corrected for that. In five defects' cells with the usual potentials, a cutoff of 600 eV or four k-points moved an element's in r²SCAN by under 1% on average. No larger cell was tried, and no second code has repeated a film.", "lab_check": "Against seven measured couplings of Zn, Ga and O in crystalline oxides and hydroxides, r²SCAN's median miss was 20%, which misses our bar of 15%, LAK's 20% and HSE06's 18%. r²SCAN's were 20 to 26% too small at three Ga, 43% at the one Zn, and up to 17% too large at three O. With semicore potentials, which we tried afterwards, its median miss was 18%. We found none at In or H, or in a film.", "series": "Quadrupole couplings: single H atoms in oxygen vacancies in amorphous In–Ga–Zn oxide (In:Ga:Zn = 1:4:1)", "cell": {"name": "cell 8, site 91", "atoms_with_no_defect": "In12 Ga48 Zn12 O102", "side_Å": 12.8, "film's_density_g/cm³": 5.53}, "charge": "+1", "hydrogen_is": "H on metal", "metals_about_the_vacant_site_in_the_perfect_film": "InGaZn", "atoms_within_4_Å_of_the_defect_or_described_below,_by_their_numbers_in_this_cell,_xyz_in_Å": "the vacant site: 0.01 -0.43 -0.11; H 173: 0.00 0.00 0.00; Ga 19: -1.14 0.74 -1.09; In 0: 1.53 0.55 1.07; Zn 63: -0.01 -2.03 -1.63; O 87: -0.44 -0.36 -2.54; O 150: -1.49 2.35 -0.19; O 147: 1.52 2.42 0.12; O 74: 1.54 -2.84 -0.58; O 145: 0.57 0.03 2.87; O 101: -2.82 -0.06 -0.98; O 159: 2.16 0.92 -1.96; O 158: -1.66 -2.90 -0.93; O 129: -2.53 0.48 1.89; Ga 57: -1.24 -0.24 3.02; O 140: 3.02 -0.85 1.19; O 157: -0.33 2.25 -2.43; O 134: -1.81 -1.86 2.30; Ga 55: 0.64 0.98 -3.40; Ga 56: -3.21 -1.84 -1.32; Ga 15: 3.30 -2.17 -0.07; Ga 21: -2.84 2.14 1.13; Ga 44: -0.16 3.61 -1.13", "nuclei": [{"nucleus": "²H of atom 173", "is": "an H on metal", "neighbours_(and_how_many_O_each_metal_has)": "Ga at 1.75 Å (4 O), In at 1.95 Å (4 O); nearest O at 2.61 and 2.79 Å", "C_Q_MHz": {"r²SCAN": 0.061, "LAK": 0.063, "HSE06": 0.063}, "η": {"r²SCAN": 0.21, "LAK": 0.21, "HSE06": 0.21}}, {"nucleus": "¹⁷O of atom 159", "is": "the most changed O within 4 Å", "neighbours_(and_how_many_O_each_metal_has)": "Ga at 1.85 Å (4 O), Ga at 1.92 Å (5 O), Ga at 2.09 Å (5 O)", "from_the_defect_Å": 3.06, "in_the_perfect_film": "Ga at 1.81 Å (4 O), Ga at 1.86 Å (5 O), In at 2.38 Å (6 O)", "moved_from_there_Å": 0.76, "in_the_perfect_film_in_r²SCAN": {"C_Q_MHz": 4.26, "η": 0.86}, "C_Q_MHz": {"r²SCAN": 4.85, "LAK": 4.62, "HSE06": 4.98}, "η": {"r²SCAN": 0.29, "LAK": 0.26, "HSE06": 0.32}}, {"nucleus": "⁷¹Ga of atom 19", "is": "the nearest metal to an H on metal", "neighbours": "O at 1.86, 1.87, 1.95 and 2.17 Å; H at 1.75 Å; nearest metal Ga at 2.93 Å", "from_the_defect_Å": 1.75, "in_the_perfect_film": "O at 1.82, 1.85, 1.87 and 1.94 Å; nearest metal Zn at 2.77 Å", "moved_from_there_Å": 0.22, "in_the_perfect_film_in_r²SCAN": {"C_Q_MHz": 21.4, "η": 0.6}, "C_Q_MHz": {"r²SCAN": 22.2, "LAK": 22.3, "HSE06": 23.4}, "η": {"r²SCAN": 0.78, "LAK": 0.78, "HSE06": 0.78}}], "other_atoms_within_4_Å": {"columns": "the atom (and its neighbours), its distance from the defect in Å, C_Q in MHz in the perfect film in r²SCAN, the same here in r²SCAN, LAK and HSE06, and η here in r²SCAN", "rows": ["In 0 (4 O and 1 H, was 6 O) 1.95 -182 -202 -200 -216 0.58", "Zn 63 (4 O, was 5 O) 2.21 -28.6 -9.6 -9.9 -9.9 0.30", "O 87 (Ga3Zn) 2.48 2.73 -2.09 -1.99 -2.14 0.88", "O 150 (Ga3) 2.79 5.85 5.27 4.95 5.48 0.19", "O 147 (InGa2, was InGa3) 2.86 1.82 3.33 3.15 3.45 0.17", "O 74 (InGa2Zn) 2.90 3.83 3.75 3.50 3.91 0.66", "O 145 (InGa2) 2.92 5.60 5.75 5.32 5.98 0.08", "O 101 (InGa2) 2.98 5.21 5.27 5.03 5.43 0.75", "O 158 (Ga2Zn) 3.09 6.03 6.04 5.74 6.13 0.43", "O 129 (Ga3) 3.19 6.08 6.05 5.70 6.22 0.12", "Ga 57 (4 O) 3.28 16.6 17.3 17.4 18.0 0.29", "O 140 (InGaZn) 3.31 5.65 6.05 5.55 6.31 0.18", "O 157 (Ga3Zn, was Ga2Zn) 3.33 4.91 -2.75 -2.59 -2.90 0.45", "O 134 (Ga3) 3.34 4.83 4.37 4.07 4.50 0.55", "Ga 55 (5 O, was 4 O) 3.59 -22.5 -26.3 -26.5 -27.2 0.31", "Ga 56 (5 O) 3.72 9.1 -7.8 -8.0 -8.2 0.44", "Ga 15 (4 O) 3.72 13.0 12.3 12.2 12.7 0.65", "Ga 21 (4 O) 3.74 -12.9 -11.8 -11.7 -12.2 0.38", "Ga 44 (5 O, was 6 O) 3.79 -19.6 -20.6 -20.9 -21.2 0.48"]}, "run_times": ["r²SCAN ground state, with core levels and field gradients, in VASP, 2 runs (174 atoms): 749 to 799 s each on 16 vCPUs (AMD EPYC).", "LAK ground state, with core levels and field gradients, in VASP (174 atoms): 797 s on 16 vCPUs (AMD EPYC).", "HSE06 ground state, with core levels and field gradients, in VASP (174 atoms): 3,260 s on 16 vCPUs (Intel Xeon)."]}